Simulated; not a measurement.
{"formula": "Fe3Sb4O6F6", "space_group": "R3m", "property": "lattice thermal conductivity", "of": {"temperature_K": 300}, "method": {"name": "harmonic phonons by finite displacements in r²SCAN+U", "program": "Our DFT code for the forces and phonopy 4.13 for the interpolation, with our own scripts for the force constants and sums", "known_error": "In our tests of r²SCAN, 11 of 136 crystals with a measured structure had an imaginary mode, and in 7 crystals whose lowest mode was at 20i to 73i cm⁻¹, VASP's lay within 9 cm⁻¹ of it."}, "notes": ["The values leave out spin–orbit coupling.", "The remaining notes are on the crystal's structure and ground state.", "In our tests on oxides, the gap in r²SCAN with a U missed measured ones by 0.5 eV on average, and was about as often too wide as too narrow.", "r²SCAN+U can choose the wrong magnetic order, or give one to a crystal that really has none.", "With a U, an order of the d orbitals can distort a crystal far more than it really does."], "caution": "Some of these results are doubtful; see the notes after them.", "values": {"conductivity_W_per_m_K": null}, "structure": {"cell": {"a": 11.791, "c": 7.104}, "sites": [["Fe", "9b", 0.1654, 0.8346, 0], ["Sb", "3a", 0, 0, 0.9845], ["Sb", "9b", 0.1043, 0.8957, 0.5598], ["O", "9b", 0.0813, 0.9187, 0.8322], ["O", "9b", 0.2519, 0.7481, 0.1675], ["F", "18c", 0.001, 0.2546, 0.1714]], "relaxed_in": "r²SCAN+U (U = 2.5 eV on Fe)", "starting_structure": "a calculated one from the Open Quantum Materials Database"}, "ground_state": {"method": "r²SCAN+U", "program": "our DFT code", "energy_above_hull_meV_per_atom": 7, "magnetic_order": "antiferromagnetic"}, "notes_on_the_results": {"notes": ["No conductivity was calculated, since the Boltzmann equation needs every phonon to be real.", "There are imaginary modes at 4 of the 4 wavevectors that were calculated. The lowest calculated mode is 448i cm⁻¹ at Γ. It has 100% of its kinetic energy on F. F moves furthest. So the crystal, as calculated, would distort at 0 K.", "In a magnet with a gap, an imaginary mode of over half the spectrum's highest frequency may mean that the electrons' calculated state is itself unstable, or nearly so, to another order of charges or orbitals. Its size may then be far off, and it needn't show that the real crystal distorts.", "Its d or f orbitals are ordered, and how its modes split depends on which of their states the search found.", "The remaining notes are on the crystal's structure and ground state.", "The crystal's relaxation began in space group I-43m with 19 atoms in the primitive cell, and didn't keep that symmetry."]}, "run_times": {"this_property": ["Our DFT code, r²SCAN+U single point, 100 runs (spin-polarised): from 40 s (38 atoms, 4×4×4 k-mesh) to 9.8 min (76 atoms, 32 k-points) on 16 vCPUs (AMD EPYC), summing to 6.8 h.", "Our DFT code, PBEsol+U single point, 2 runs (38 atoms, 3×3×3 k-mesh, spin-polarised): 38 to 42 s each on 4 vCPUs (AMD EPYC).", "Our DFT code, PBEsol+U search for the lowest filling of the orbitals (38 atoms, 4 k-points, spin-polarised, light settings): 1.9 min on 4 vCPUs (AMD EPYC).", "Our DFT code, PBEsol+U relaxation, 2 runs (38 atoms, spin-polarised): 32 s (108 k-points, 2 steps) and 44 s (3×3×3 k-mesh, 9 steps) on 16 vCPUs (AMD EPYC).", "Our DFT code, PBEsol+U single point with band energies, 2 runs (38 atoms, 108 k-points, spin-polarised): 30 s (bands at 3 k-points) and 59 s (bands at 27 k-points) on 16 vCPUs (AMD EPYC).", "Our DFT code, PBEsol+U DFPT permittivity and Born charges with their ground state (38 atoms, 54 k-points, 96-point k-mesh for the field's response in a reduced basis, spin-polarised): 8.6 min on 32 vCPUs (AMD EPYC).", "phonopy, phonon spectrum and thermal properties from given force constants (19 atoms): 6 s on 4 vCPUs (Intel Xeon).", "phonopy, phonon density of states from given force constants (19 atoms): 2 s on 4 vCPUs (Intel Xeon).", "Together these used 115 vCPU-hours."]}}